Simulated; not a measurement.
{"formula": "As2Te3", "space_group": "C2/m", "property": "dielectric response", "method": {"name": "r²SCAN perturbation theory for the field, and r²SCAN+rVV10 finite displacements for the vibrations, at 0 K", "program": "dft", "known_error": "In our tests against measurements, in r²SCAN, electronic permittivities were typically 5% off (81 crystals)."}, "notes": ["The values leave out spin–orbit coupling.", "The remaining notes are on the crystal's structure and ground state.", "Without spin–orbit coupling, a narrow gap in r²SCAN+rVV10 of a compound of Sb, Te, Hg or Tl can be too wide as well as too narrow.", "With spin–orbit coupling a gap in r²SCAN+rVV10 is usually too narrow, so it needn't be nearer the real one than the gap without."], "caution": "Some of these results are doubtful; see the notes after them.", "structure": {"cell": {"a": 14.626, "b": 4.022, "c": 9.992, "beta": 94.76}, "sites": [["As", "4i", 0.1181, 0, 0.4388], ["As", "4i", 0.2951, 0, 0.8587], ["Te", "4i", 0.1284, 0, 0.9681], ["Te", "4i", 0.2787, 0, 0.336], ["Te", "4i", 0.4649, 0, 0.7119]], "relaxed_in": "r²SCAN+rVV10", "starting_structure": "a measured one from the Crystallography Open Database"}, "values": {"static_permittivity": null, "electronic_permittivity": null, "ionic_permittivity": null, "refractive_index": null, "principal_refractive_indices": null, "birefringence": null, "reflectance_below_the_gap": null, "electronic_polarisability_Å3_per_formula_unit": null, "static_permittivity_tensor": null, "electronic_permittivity_tensor": null, "born_charges_e": null, "infrared_active_frequencies_cm-1": null, "permittivity_that_each_adds": null, "other_optical_frequencies_cm-1": null, "highest_polar_longitudinal_frequency_cm-1": null}, "ground_state": {"method": "r²SCAN+rVV10", "program": "dft", "energy_above_hull_meV_per_atom": 0, "magnetic_order": "none"}, "notes_on_the_results": {"notes": ["The numbers that follow are only as calculated, and are too unsure to count as results. The response to a field didn't converge with the k-points. The DFT code puts the error of ε∞ at 2.", "Electronic permittivity ε∞, with the ions held: 39.79 along b, and from 17.45 to 31.80 in the plane of a and c, with a mean of 29.68. Well below the gap and above the vibrations, the mean gives a refractive index of 5.448, and the birefringence is 2.131.", "Born charges in e, as means over directions: As1 +3.42 (principal values +0.49, +4.41 and +5.35), As2 +6.17 (principal values +2.26, +7.08 and +9.18), Te1 −3.38 (principal values −5.27, −3.37 and −1.51), Te2 −3.60 (principal values −5.76, −5.09 and +0.06), Te3 −2.61 (principal values −3.50, −3.50 and −0.83).", "Static permittivity, with the ions free and the cell held: 135 along b, and from 20.9 to 116 in the plane of a and c, with a mean of 90.8. Of the 61.1 that the ions add to the mean permittivity, 27.0 comes from the vibration at 81 cm⁻¹ (kinetic energy 53% As and 47% Te), 15.1 from that at 38 cm⁻¹ (69% Te and 31% As) and 6.40 from that at 76 cm⁻¹ (72% Te and 28% As). The polar vibrations' mean frequency, weighted by what each adds and taken over inverse squares, is 60 cm⁻¹.", "Optical vibrations at Γ, without the longitudinal shift, run from 38 to 203 cm⁻¹, and number 27. The lowest optical vibration's kinetic energy is 69% Te and 31% As, and the highest one's 72% As and 28% Te. With the field that a long polar wave brings, the highest frequency in any direction is 204 cm⁻¹."]}, "run_times": {"this_property": ["r²SCAN+rVV10 finite-difference Γ-point phonons with their ground state (10 atoms, 120 k-points): 11 min on 16 vCPUs (AMD EPYC).", "r²SCAN DFPT permittivity and Born charges with their ground state (10 atoms, 120 k-points, 864-point k-mesh for the field's response in a reduced basis): 17 min on 16 vCPUs (Intel Xeon).", "r²SCAN DFPT permittivity and Born charges with their ground state (10 atoms, 576 k-points, 3,744-point k-mesh for the field's response in a reduced basis): 48 min on 32 vCPUs (Intel Xeon).", "Together these used 33 vCPU-hours."]}}